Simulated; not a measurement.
{"formula": "Mn2SiO4", "space_group": "Pnma", "property": "relaxed structure and ground state", "method": {"name": "r²SCAN0", "program": "dft", "in_general": "The crystal is relaxed with density functional theory in a plane-wave PAW code, using r²SCAN0, a hybrid of r²SCAN with a quarter of exact exchange, with spin. DFT starts from a learned potential's guess (PET-MAD or PET-OMat) where that lies near the starting structure, and from the starting structure too where the guess goes far. A few collinear magnetic orders are tried wherever a moment survives, and the relaxation keeps the starting symmetry unless such an order lowers it. All this is at 0 K, for perfectly ordered crystals, without zero-point energy, spin–orbit coupling, a Hubbard U or long-range dispersion forces. Here r²SCAN relaxes each crystal first and searches its magnetic orders. r²SCAN0 then relaxes it again on a coarser k-mesh, and its energy is corrected to the usual mesh by the change that r²SCAN shows between the two. In HSE06, where we tested it, that leaves an error of about 2 meV per atom in an insulator, and up to 20 in a metal. Where both functionals give a crystal no moments and a gap of over 0.15 eV, and r²SCAN shows that the coarser mesh displaces its structure, that is corrected in the same way."}, "values": {"volume_Å3_per_atom": 11.43, "density_g_per_cm3": 4.19, "formation_energy_eV_per_atom": -2.622, "band_gap_eV": 5.05, "least_direct_gap_eV": 5.05, "magnetic_order": "antiferromagnetic", "net_spin_moment_μB_per_formula_unit": 0.0, "largest_atomic_spin_moment_μB": 4.29}, "structure": {"cell": {"a": 10.528, "b": 6.236, "c": 4.874}, "sites": [["Mn", "4a", 0, 0, 0], ["Mn", "4c", 0.2192, 0.25, 0.4866], ["Si", "4c", 0.4035, 0.25, 0.9269], ["O", "4c", 0.0466, 0.25, 0.7108], ["O", "4c", 0.4066, 0.25, 0.2573], ["O", "8d", 0.1636, 0.5416, 0.2869]], "relaxed_in": "r²SCAN0", "starting_structure": "a measured one from the Crystallography Open Database", "before_relaxation": {"space_group": "Pnma", "cell": {"a": 10.6, "b": 6.258, "c": 4.903}, "sites": [["Mn", "4a", 0, 0, 0], ["Mn", "4c", 0.2197, 0.25, 0.488], ["Si", "4c", 0.4034, 0.25, 0.9275], ["O", "4c", 0.044, 0.25, 0.711], ["O", "4c", 0.4069, 0.25, 0.2577], ["O", "8d", 0.1636, 0.5417, 0.2874]]}}, "measured": ["Measured at an unlisted temperature: a = 10.600 Å, b = 6.258 Å and c = 4.903 Å (Yamazaki and Toraya, Journal of Applied Crystallography, 1999; COD 9015849). The relaxed volume is 1.6% smaller. In the measured cell, the relaxed fractional coordinates put every atom within 0.03 Å of its measured place."], "notes_on_the_results": {"notes": ["Relaxed Mn₂SiO₄: space group Pnma, 28 atoms in the primitive cell, 11.43 Å³ per atom, 4.19 g/cm³", "Neighbours: Mn1 has 6 O (2 at 2.16, 2 at 2.19 and 2 at 2.23 Å) [MnO₆ octahedron, angles 71 to 109°]. Mn2 has 6 O at 2.12 to 2.31 Å [MnO₆ octahedron, angles 68 to 116°]. Si has 4 O (1 at 1.61, 2 at 1.63 and 1 at 1.65 Å) [SiO₄ tetrahedron, angles 103 to 115°]. O1 has 1 Si at 1.65 Å and 3 Mn (1 at 2.12 and 2 at 2.16 Å). O2 has 1 Si at 1.61 Å and 3 Mn (2 at 2.19 and 1 at 2.27 Å). O3 has 1 Si at 1.63 Å and 3 Mn (1 at 2.14, 1 at 2.23 and 1 at 2.31 Å). The shortest Mn–Si distance is 2.79 Å, Mn–Mn 3.12 Å and Si–Si 3.79 Å.", "Formation energy: −2.622 eV per atom, from antiferromagnetic δ-Mn (space group Im-3m, not its usual form), Si (space group Fd-3m) and O₂ molecules.", "Magnetism: antiferromagnetic, with no net moment. Spins are parallel out to 3.34 Å, and opposed in all of the Mn1–Mn2 pairs at 3.66 Å and in all at 3.74 Å. The spins form alternating (001) layers, 2.4 Å apart. The moments within atomic spheres, whose radii are about 0.4 of each atom's shortest bond and so grow with it, are Mn1 ±4.29, Mn2 ±4.27, O1 ±0.03, O2 ±0.07 μB. r²SCAN searched the magnetic orders from 37 collinear starts, and its best with opposed spins was then relaxed in r²SCAN0, as were parallel spins. In r²SCAN0 it lies 19.9 meV per Mn below them. In r²SCAN itself, the best order with opposed spins lies 38 meV per Mn below parallel spins.", "r²SCAN had relaxed the crystal to 11.50 Å³ per atom.", "Band gap (r²SCAN0): 5.05 eV, direct, at Γ. The valence bands are as high at the zone-boundary point k = (0.5, 0, 0), to within 0.01 eV. On this structure r²SCAN's gap is 2.28 eV, and direct. Here k is in the reciprocal axes of the conventional cell."]}, "run_times": {"this_calculation": ["The learned potential PET-OMat, first guess at the structure, which DFT may not use (28 atoms): 11 s on 4 vCPUs (Intel Xeon).", "r²SCAN single point, 25 runs (spin-polarised): from 16 s (28 atoms, 16 k-points, light settings) to 68 s (28 atoms, 36 k-points) on 4 vCPUs, summing to 14 min.", "r²SCAN single point, 20 runs (spin-polarised): from 6 s (28 atoms, 16 k-points, light settings) to 54 s (28 atoms, 120 k-points) on 16 vCPUs, summing to 6.0 min.", "r²SCAN relaxation, 3 runs (28 atoms, 36 k-points, spin-polarised, 6 steps): 39 s to 1.7 min each on 16 vCPUs, summing to 3.5 min.", "r²SCAN0 single point, 4 runs (28 atoms, 18 k-points, spin-polarised): 2.2 to 3.4 min each on 16 vCPUs, summing to 11 min.", "PBEsol+U single point, 2 runs (28 atoms, 8 k-points, spin-polarised): 21 to 22 s each on 4 vCPUs (Intel Xeon).", "r²SCAN0 relaxation, 2 runs (28 atoms, 18 k-points, spin-polarised, 5 steps): 6.5 to 8.4 min each on 16 vCPUs (AMD EPYC).", "r²SCAN single point with band energies, 2 runs (28 atoms, 120 k-points, spin-polarised): 32 s (bands at 25 k-points) and 45 s (bands at 89 k-points) on 16 vCPUs (AMD EPYC).", "r²SCAN0 single point with band energies (28 atoms, 30 k-points, bands at 3 k-points, spin-polarised): 4.0 min on 16 vCPUs (AMD EPYC).", "Together these used 12 vCPU-hours."]}}